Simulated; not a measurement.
{"formula": "HfPt2Zn", "space_group": "Fm-3m", "property": "plasma frequency and Fermi velocity", "method": {"name": "r²SCAN", "program": "The DFT code and BoltzTraP2 26.3.1", "known_error": "In our tests on 28 metals, its plasma frequencies missed the measured ones by 13% in the median and were mostly too high, most of all in the magnets Fe and FeSn, at 1.7 and 2.6 times the measured."}, "notes": ["BoltzTraP2 interpolated the bands from 120 irreducible k-points. The sums over the Fermi surface are at 300 K, without spin–orbit coupling. The plasma frequency is Drude's, unscreened. All electrons are taken to have one mean free path λ, which isn't calculated. Correlations that make electrons heavier are left out."], "structure": {"cell": {"a": 6.389}, "sites": [["Hf", "4a", 0, 0, 0], ["Pt", "8c", 0.25, 0.25, 0.25], ["Zn", "4b", 0.5, 0.5, 0.5]], "relaxed_in": "r²SCAN", "starting_structure": "a calculated one from the Materials Project"}, "values": {"plasma_frequency_eV": 6.66, "rms_fermi_velocity_1e5_m_per_s": 8.03, "resistivity_times_mean_free_path_1e-16_ohm_m2": 9.12}, "ground_state": {"method": "r²SCAN", "program": "dft", "energy_above_hull_meV_per_atom": 67, "magnetic_order": "none"}, "notes_on_the_results": {"notes": ["On their own k-mesh, these sums have 0.43 states per eV and atom at the Fermi level.", "The remaining notes are on the crystal's structure and ground state.", "The crystal lies 67 meV per atom above another structure of this formula, one from OQMD in space group Pmmn."]}, "run_times": {"this_property": ["r²SCAN single point with band energies, 3 runs (4 atoms, 9×9×9 k-mesh): from 6 s (bands at 47 k-points) to 16 s (bands at 320 k-points) on 4 vCPUs (Intel Xeon), summing to 30 s.", "BoltzTraP2, band interpolation and Boltzmann transport, 2 runs (4 atoms, 4 bands): 9 s (47 irreducible k-points) and 9 s (120 irreducible k-points) on 4 vCPUs.", "Together these used 3.2 vCPU-minutes."]}}